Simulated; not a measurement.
{"molecule": "SO(OH)2", "what": "The cross section and rate for the ionisation of sulfurous acid by electrons, with its polarisability, in the gas", "formula": "H2O3S", "smiles": "OS(O)=O", "about": "Each species is calculated as one molecule in vacuum, in its lowest form found. Molecules are chosen to fill series, and some have never been made.", "method": {"structure": "The lowest form found of the neutral, a singlet, from starts that the learned potential OrbMol-v2 proposed. It was relaxed in ωB97X-D3(BJ), in PySCF.", "cross_section": "The binary-encounter-Bethe (BEB) model of Kim and Rudd (Phys. Rev. A 50, 3954), a formula with no fitted constant, on the binding and kinetic energies of Hartree–Fock orbitals from PySCF 2.15.1. Those are in def2-TZVP. The level with the largest share (96%) of the orbital that ωB97X-D3(BJ)'s ion lacks is moved to ωB97M-V's vertical ionisation energy, as is any that lies above that, and the others keep Hartree–Fock's energies, which are often too deep. The rates depend strongly on those levels, so they're rougher than the peak. It's the total over all the ions that a collision gives, but leaves out excitation followed by autoionisation. Orbitals of like energies are listed together. Atoms beyond Ne have that basis uncontracted, and SBKJC core potentials, after Huo and Kim (Chem. Phys. Lett. 319, 576). Ionisation from those cores is left out.", "on_G₀W₀'s_levels": "The same sum, on ωB97X-D3(BJ)'s orbitals in that basis, with their binding energies from PySCF's G₀W₀ (density-fitted, by analytic continuation), and with no level moved. Each estimates a band of the photoelectron spectrum, without spin–orbit coupling, though beyond about 20 eV a real band often breaks up into satellites. Levels that DFT puts deeper than 40 eV only keep DFT's energies, and are marked so. A level's make-up is Löwdin's, in the free atoms' orbitals.", "dipole_and_polarisability": "ωB97M-V without its VV10 term, in PySCF, with all electrons in x2c-TZVPPall and diffuse functions. The polarisability is the electronic part alone, from the dipole in small static fields."}, "checks_against_measurements": ["On 13 measured peak cross sections of main-group molecules (etchants, CO2 and halides of Si, Ga, Ge and Sn), BEB on Hartree–Fock's levels is off by a mean of 1.54 Å² (20.6%), and it misses the limits that were set beforehand (20% in values, 50% in their differences, and 85% of those with the right sign). Its mean signed error is -9.8%, and its largest is 3.71 Å². Its differences between related molecules are 38% off, and 10 of the 11 that are clearly not zero have the right sign. On those 13, BEB on G₀W₀'s levels is off by 22.7%, and misses the limits too. On 7 more (alcohols, oxides of nitrogen and C2H2), which are too few to judge, the two are off by 12.5% and 20.6%, or 16.1% and 19.5% with a rough value for SiMe4.", "The rates, and the cross sections away from the peak, aren't checked.", "On 240 measured photoelectron bands up to 20 eV, of 50 small closed-shell molecules with no metal (matched in order), G₀W₀ is off by a mean of 0.24 eV (1.6%) and at most 1.0 eV, which passes the limit of 3% that was set beforehand. On 58 measured first bands of closed shells, many with heavy atoms, G₀W₀ is off by a mean of 0.15 eV (1.3%) and at most 0.5 eV, which passes the limit of 3% that was set beforehand. Radicals' aren't checked.", "On 16 measured polarisabilities (of hydrides, halides, three metallocenes and OsO4), ωB97M-V is off by a mean of 0.31 Å³ (3.6%), which passes the limit of 6% that was set beforehand, as do its trends. It had no case like this one, so this counts as unchecked."], "vertical_ionisation_energy_eV": {"ωB97M-V": 11.07, "PBE0-D3(BJ)": 10.95, "r²SCAN-D4": 10.83, "B2GP-PLYP-D3(BJ)": 11.23, "CCSD(T)": 11.2}, "Hartree–Fock_orbitals_[binding_eV,kinetic_eV,electrons]": [[12.0, 50.1, 2, "moved to the ionisation energy"], [13.5, 64.3, 2], [14.9, 65.1, 2], [15.1, 55.2, 2], [16.2, 59.8, 2], [18.1, 56.1, 2], [18.8, 45.8, 2], [19.7, 56.7, 2], [21.0, 48.4, 2], [25.4, 42.8, 2], [37.1, 72.7, 2], [38.2, 72.6, 2], [40.8, 54.8, 2], [560.6, 794.5, 6]], "BEB_cross_section_Å²": {"12 eV": 0.072, "15 eV": 0.379, "20 eV": 1.44, "30 eV": 3.7, "50 eV": 6.03, "70 eV": 6.9, "100 eV": 7.16, "200 eV": 6.2, "500 eV": 3.89, "1000 eV": 2.42}, "its_peak": {"eV": 96, "Å²": 7.16}, "BEB_rate_coefficient_for_Maxwellian_electrons_m³_per_s": {"kT = 2 eV": {"value": 6.1e-17, "with_the_methods'_highest_and_lowest_ionisation_energies": [5.7e-17, 6.8e-17]}, "kT = 3 eV": {"value": 6.5e-16, "with_the_methods'_highest_and_lowest_ionisation_energies": [6.2e-16, 6.9e-16]}, "kT = 5 eV": {"value": 5.4e-15, "with_the_methods'_highest_and_lowest_ionisation_energies": [5.3e-15, 5.6e-15]}, "kT = 10 eV": {"value": 3.6e-14, "with_the_methods'_highest_and_lowest_ionisation_energies": [3.5e-14, 3.7e-14]}}, "on_G₀W₀'s_levels": {"G₀W₀_levels_[binding_eV,kinetic_eV,electrons,make-up]": [[11.2, 54.5, 2, "63% O 2p"], [12.1, 67.5, 2, "98% O 2p"], [13.2, 65.3, 2, "97% O 2p"], [13.8, 56.3, 2, "70% O 2p"], [14.4, 60.4, 2, "96% O 2p"], [16.3, 56.8, 2, "79% O 2p"], [17.0, 43.4, 2, "57% O 2p, 32% S 3p"], [17.7, 59.6, 2, "66% O 2p, 22% O 2s"], [19.5, 49.2, 2, "67% O 2p"], [23.1, 44.2, 2, "43% O 2p, 25% S 3s"], [31.7, 73.6, 2, "72% O 2s"], [32.9, 72.9, 2, "73% O 2s"], [35.1, 52.2, 2, "53% O 2s, 26% S 3s"], [524.0, 793.8, 6, "100% O 1s", "DFT's"]], "BEB_cross_section_Å²": {"12 eV": 0.057, "15 eV": 0.584, "20 eV": 2.02, "30 eV": 4.58, "50 eV": 7.15, "70 eV": 8.03, "100 eV": 8.23, "200 eV": 7.03, "500 eV": 4.37, "1000 eV": 2.71}, "its_peak": {"eV": 92, "Å²": 8.24}, "BEB_rate_coefficient_for_Maxwellian_electrons_m³_per_s": {"kT = 2 eV": 8.2e-17, "kT = 3 eV": 8.8e-16, "kT = 5 eV": 7.2e-15, "kT = 10 eV": 4.5e-14}, "agreement": "Its first level, at 11.20 eV, is 1% above ωB97M-V's vertical ionisation energy. Its peak is 15% above that on Hartree–Fock's levels, and its rate at kT = 3 eV is 36% above theirs."}, "in_ωB97M-V": {"dipole_moment_D": 1.64, "mean_polarisability_Å³": 5.17}, "atoms_in_ωB97X-D3(BJ)_Å": "O 0.000 0.000 0.000; S 0.963 1.048 -0.766; O 2.384 0.287 -0.651; O 0.591 0.961 -2.168; H -0.333 -0.640 -0.650; H 2.479 -0.301 -1.418", "run_times": ["ωB97X-D3(BJ) relaxations of a neutral species, with its vibrations, and its single points in four functionals and with spin–orbit coupling, and its ions at that structure, its Hartree–Fock orbitals and its dipole in small fields, in PySCF (6 atoms): 169 s on 4 vCPUs (AMD EPYC).", "ωB97X-D3(BJ) single points of a neutral and its cation, with the neutral's Hartree–Fock orbitals and G0W0 levels, in PySCF (6 atoms): 28 s on 4 vCPUs (AMD EPYC)."]}